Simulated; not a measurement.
{"formula": "CsKPtSe2", "space_group": "Imm2", "property": "relaxed structure and formation energy", "method": {"name": "r²SCAN+rVV10", "program": "our DFT code"}, "notes": ["A learned potential took the relaxation's first steps, and DFT finished it. No distortion of lower symmetry was looked for, except any that an order of spins or orbitals brings, so the crystal may be unstable against one.", "The values with spin–orbit coupling rest on a further run, with no atom moved. All the others leave it out. In our tests on six compounds, our DFT code and VASP differed by 0.01 eV per atom on average in the coupling's effect on the formation energy.", "The hull is built from a list of measured and predicted phases of these elements, in the same method. Most of those were relaxed by a learned potential and then loosely by DFT, which in a few left the potential's cell as it was.", "In our tests the cohesive energies of 22 transition metals missed by 0.4 eV per atom on average, and a compound carries its elements' errors in proportion.", "The formation energy is relative to bcc Cs, bcc K, fcc Pt and trigonal Se.", "Our list of phases has no other structure of this formula, so none was compared.", "The gap in r²SCAN+rVV10 is typically 20 to 30% too narrow, by our tests."], "structure": {"cell": {"a": 3.792, "b": 7.657, "c": 10.147}, "sites": [["Cs", "2a", 0, 0, 0], ["K", "2a", 0, 0, 0.3956], ["Pt", "2b", 0, 0.5, 0.1911], ["Se", "4d", 0, 0.2114, 0.6912]], "relaxed_in": "r²SCAN+rVV10", "before_relaxation": {"source": "a calculated one from the Open Quantum Materials Database", "space_group": "Imm2", "cell": {"a": 3.859, "b": 7.748, "c": 10.405}, "sites": [["Cs", "2a", 0, 0, 0], ["K", "2a", 0, 0, 0.3971], ["Pt", "2b", 0, 0.5, 0.1922], ["Se", "4d", 0, 0.2094, 0.6923]]}}, "values": {"formation_energy_eV_per_atom": -1.048, "energy_above_hull_meV_per_atom": 27, "cohesive_energy_eV_per_atom": 3.69, "band_gap_eV": 1.24, "gap_is_direct": false, "least_direct_gap_eV": 1.87, "density_g_per_cm3": 5.92, "volume_Å3_per_atom": 29.46, "magnetic_order": "none", "formation_energy_with_spin_orbit_eV_per_atom": -1.033, "band_gap_with_spin_orbit_eV": 1.21, "least_direct_gap_with_spin_orbit_eV": 1.84, "dimensions_of_bonding": 3, "is_polar": true, "nearest_neighbours_Å": {"Pt–Se": 2.49, "K–Se": 3.41, "Cs–Se": 3.5}, "neighbours": {"Cs": "6 Se (4 at 3.50 and 2 at 3.53 Å)", "K": "6 Se (2 at 3.41 and 4 at 3.58 Å) and 2 Pt at 3.55 Å", "Pt": "4 Se at 2.49 Å [PtSe₄ square, angles 81 to 99°]", "Se": "2 Pt at 2.49 Å (99° apart), 3 K (1 at 3.41 and 2 at 3.58 Å) and 3 Cs (2 at 3.50 and 1 at 3.53 Å)"}, "shortest_distances_of_other_pairs_Å": {"Cs–Pt": 3.66, "Cs–Cs": 3.79, "K–K": 3.79, "Pt–Pt": 3.79}, "lowest_mixture_of_other_formulas": [{"formula": "Cs2PtSe2", "space_group": "Immm", "share_of_atoms": 0.5, "formation_energy_eV_per_atom": -1.088, "structure_is_by_analogy": true}, {"formula": "K2PtSe2", "space_group": "Immm", "share_of_atoms": 0.5, "formation_energy_eV_per_atom": -1.061, "structure_is_from": "the Materials Project"}], "energy_above_that_mixture_meV_per_atom": 27}, "notes_on_the_results": {"notes": ["Through its 4 Se, Pt shares edges with 2 Pt. That count leaves out Cs and K.", "No moments survive from a start with parallel spins.", "The band gap is indirect, from Γ to a point near k = (0.27, 0.48, 0). The least direct gap lies at the zone-boundary point k = (0.5, 0.5, 0.5). Here k is in the reciprocal axes of the conventional cell."], "on_the_method": {"known_error": "On compounds with a large volume per atom in our tests, it missed measured formation enthalpies by 0.06 eV per atom and volumes by 1.7% on average. Its competing phases and elements may have used any of our builds. Put on one zero, their energies agreed within 0.13 meV per atom in nine of ten, but about one magnetic run in fifty ended in another state."}}, "run_times": {"relaxation_and_ground_state": ["The learned potential PET-MAD, first guess at the structure, which DFT may not use (5 atoms): 13 s on 4 vCPUs (Intel Xeon).", "Our DFT code, r²SCAN+rVV10 single point, 3 runs (5 atoms): from 8 s (72 k-points, spin-polarised) to 23 s (288 k-points) on 4 vCPUs (Intel Xeon), summing to 41 s.", "Our DFT code, r²SCAN+rVV10 relaxation (5 atoms, 72 k-points, 5 steps): 16 s on 4 vCPUs (Intel Xeon).", "Our DFT code, r²SCAN+rVV10 single point with band energies, 3 runs (5 atoms, 72 k-points): from 8 s to 14 s (both of those: bands at 30 k-points) on 4 vCPUs (Intel Xeon), summing to 36 s.", "Our DFT code, r²SCAN+rVV10+SOC single point with band energies (5 atoms, 48 k-points, bands at 13 k-points): 38 s on 4 vCPUs (Intel Xeon).", "Together these used 9.6 vCPU-minutes."]}}